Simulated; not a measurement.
{"material": "Sc₃RuC₄ on AlN(000-1)", "family": "contacts to nitride semiconductors", "design": {"semiconductor": "AlN", "face": "(000-1)", "contact": "Sc3RuC4"}, "name": "Sc₃RuC₄ on AlN(000-1)", "semiconductor": "AlN", "semiconductor_face": "(000-1)", "contact": "Sc3RuC4", "contact_structure": "relaxed from COD 4302610", "contact_space_group": "Immm", "spin": "none, so any magnetic order is left out", "terminating_element": null, "segregated_element": null, "method": "Periodic cells of alternating semiconductor and contact, each with two interfaces and its own orientation of the contact, which takes the strain. The learned potential PET-MAD chose each cell's endings and arrangement. Our DFT code then relaxed all but the semiconductor's middle in r²SCAN (PAW, 480 eV). A barrier joins r²SCAN's Fermi level to the bulk's HSE06 band edges through the electrostatic potential in that middle, with spin–orbit coupling in the valence edge. It is the named face's, and the interface energy is the mean of that face's and the opposite one's. The interface energy is against the bulk semiconductor and the strained contact, whose strain energy is the learned potential's, at the chemical potentials given, which are in the middle of any range that is left free, and against the pure element for any added atoms. That with no reservoir has each cell at the potentials that favour it least, of those that the two crystals allow. A relaxation has settled once its forces are under 0.12 eV/Å and the next step promises under 0.03 eV, or once they are under 0.35 eV/Å and two steps have gained under 0.03 eV.", "check_against_measurements": {"summary": "This method failed its comparison with measurements on such contacts. Against published electron barriers of 13 contacts on GaN and AlN, it was 1.16 eV off (root mean square), though studies of n-type and p-type layers differ by more than that among themselves. Within one study, the difference between two contacts was 1.00 eV off, which is worse than the 0.42 eV of predicting none. AlGaN₂, BN, most compounds and interface energies are unchecked. That comparison came before the search was made to favour stoichiometric faces, and a rerun of most of its cases was still worse than predicting none. The calculated gaps of GaN and AlN are 3.15 and 5.61 eV, against a measured 3.43 (Liu et al., MRS Proceedings) and 6.02 (Physical Review B 82, 075208, 2010). So these values are this method's, and aren't known to be a real contact's.", "properties": {}}, "notes": ["on this polar face the barrier is rough, as the potential's slope in the semiconductor's middle is followed in a straight line to the face", "every interface is clean and at 0 K; the search lets the outer 3 to 4 Å of each crystal mix, which for a reactive metal can take up most or all of the contact, as that may be only 11 Å thick", "the search is short and can miss the lowest arrangement, and the barriers have no image lowering or band bending", "the k-mesh is shifted to leave out the zone's centre, so states at a band's very edge aren't sampled; a negative barrier means that the Fermi level lies in the band, and its size is rough", "VASP supplied the band edges' small steps from the k-mesh to the true extrema, and the spin–orbit shift", "in choosing the cells, any more or less N than a stoichiometric face has was priced at whichever end of the semiconductor's range of chemical potentials favours it least", "the search could add or remove outer atoms, so the element that meets the contact needn't be the one that usually ends this face"], "electron_barrier_eV": 1.76, "hole_barrier_eV": 3.84, "hse06_band_gap_eV": 5.61, "interface_energy_J_per_m2": 1.89, "interface_energy_with_no_reservoir_J_per_m2": 2.55, "values_are": "means over the cells", "cells_without_a_result": 0, "barrier_standard_error_eV": 0.26, "barrier_standard_error_is": "from these cells' scatter", "chemical_potentials_against_the_elements_eV": {"Al": -1.63, "N": -1.63, "Sc": -0.59, "Ru": -1.76, "C": -0.44}, "cells": [{"contact_face": "(001)", "contact_strains_percent": [2.8, -4.5], "area_angstrom2": 58.5, "formula": "C39Al63N63Ru8Sc30", "electron_barrier_eV": 1.51, "hole_barrier_eV": 4.1, "interface_energy_J_per_m2": 1.84, "rough_electron_barrier_at_the_opposite_face_eV": 2.37, "k_mesh": [6, 4, 1], "largest_force_eV_per_angstrom": 0.109, "relaxation_settled": true, "thickest_mixed_layer_angstrom": 0.0, "contact_atoms": 77, "contact_atoms_over_3.6_angstrom_from_the_semiconductors": 52, "structure_from_the_learned_potential": {"lattice_angstrom": [[4.659, 2.69, 0.0], [-7.765, 8.069, 0.0], [1.413, 1.298, 38.101]], "species": ["C", "C", "C", "C", "C", "C", "C", "C", "Sc", "Sc", "Sc", "Sc", "Sc", "Sc", "Sc", "Sc", "C", "C", "C", "C", "C", "C", "C", "Al", "Al", "Al", "Al", "Al", "Al", "Al", "N", "N", "N", "N", "N", "N", "N", "Al", "Al", "Al", "Al", "Al", "Al", "Al", "N", "N", "N", "N", "N", "N", "N", "Al", "Al", "Al", "Al", "Al", "Al", "Al", "N", "N", "N", "N", "N", "N", "N", "Al", "Al", "Al", "Al", "Al", "Al", "Al", "N", "N", "N", "N", "N", "N", "N", "Al", "Al", "Al", "Al", "Al", "Al", "Al", "N", "N", "N", "N", "N", "N", "N", "Al", "Al", "Al", "Al", "Al", "Al", "Al", "N", "N", "N", "N", "N", "N", "N", "Al", "Al", "Al", "Al", "Al", "Al", "Al", "N", "N", "N", "N", "N", "N", "N", "Al", "Al", "Al", "Al", "Al", "Al", "Al", "N", "N", "N", "N", "N", "N", "N", "Al", "Al", "Al", "Al", "Al", "Al", "Al", "N", "N", "N", "N", "N", "N", "N", "Sc", "Sc", "Sc", "Sc", "Sc", "Sc", "C", "C", "C", "C", "C", "C", "C", "C", "Ru", "Sc", "Ru", "Sc", "Ru", "Ru", "Sc", "Sc", "C", "C", "C", "C", "C", "C", "C", "C", "Sc", "Sc", "Sc", "Sc", "Sc", "Sc", "Sc", "Sc", "C", "C", "C", "C", "C", "C", "C", "C", "Ru", "Ru", "Ru", "Ru", "Sc", "Sc", "Sc", "Sc"], "cartesian_positions_angstrom": [[2.882, 2.53, -15.204], [-5.437, 9.295, -15.188], [-0.384, 3.914, -15.172], [-1.944, 9.176, -15.177], [0.735, 6.52, -15.157], [-0.72, 2.55, -15.171], [-2.448, 7.86, -15.156], [-3.469, 5.16, -15.144], [0.305, 0.509, -14.518], [-4.581, 7.201, -14.496], [1.824, 4.519, -14.485], [-1.404, 5.922, -14.381], [2.772, 2.061, -12.984], [-0.573, 3.368, -12.932], [-3.593, 4.334, -12.891], [-2.438, 8.322, -12.866], [-6.068, 7.874, -12.481], [-7.423, 7.918, -12.31], [-4.719, 7.964, -12.292], [2.455, 4.832, -12.292], [1.494, 3.807, -12.232], [-2.053, 5.661, -12.16], [-0.991, 6.653, -12.053], [-0.119, 5.477, -10.286], [-1.658, 2.631, -10.293], [-7.719, 8.067, -10.283], [1.499, 2.803, -10.276], [-4.617, 8.057, -10.256], [-3.0, 5.41, -10.202], [-1.422, 7.938, -10.116], [-3.01, 8.93, -9.742], [1.581, 0.956, -9.741], [-0.115, 3.626, -9.76], [-3.169, 3.585, -9.71], [-4.598, 6.27, -9.667], [3.122, 3.556, -9.684], [-1.557, 6.25, -9.43], [1.562, 0.92, -7.793], [-3.076, 8.965, -7.768], [-0.037, 3.598, -7.777], [-3.132, 3.579, -7.746], [3.11, 3.58, -7.766], [-4.637, 6.278, -7.724], [-1.555, 6.26, -7.595], [-4.646, 8.088, -7.213], [1.534, 2.703, -7.22], [-7.748, 8.07, -7.215], [-1.566, 2.686, -7.202], [-1.54, 8.091, -7.15], [-3.128, 5.354, -7.126], [0.014, 5.354, -7.135], [-4.656, 8.08, -5.277], [-3.116, 5.368, -5.232], [-1.552, 8.086, -5.245], [-1.553, 2.686, -5.275], [0.013, 5.364, -5.239], [0.004, 0.003, -5.284], [1.548, 2.691, -5.286], [1.553, 0.899, -4.703], [-4.659, 6.29, -4.681], [-3.11, 8.974, -4.691], [-3.1, 3.577, -4.674], [-1.551, 6.277, -4.694], [3.104, 3.581, -4.706], [-0.002, 3.573, -4.685], [1.553, 0.897, -2.781], [-4.659, 6.276, -2.781], [-3.106, 8.966, -2.781], [-3.106, 3.586, -2.781], [-1.553, 6.276, -2.781], [3.106, 3.586, -2.781], [0.0, 3.586, -2.781], [-4.659, 8.069, -2.193], [-3.106, 5.38, -2.193], [-1.553, 8.069, -2.193], [-1.553, 2.69, -2.193], [0.0, 5.38, -2.193], [0.0, 0.0, -2.193], [1.553, 2.69, -2.193], [-4.659, 8.069, -0.294], [-3.106, 5.38, -0.294], [-1.553, 8.069, -0.294], [-1.553, 2.69, -0.294], [0.0, 5.38, -0.294], [0.0, 0.0, -0.294], [1.553, 2.69, -0.294], [1.553, 0.897, 0.294], [-4.659, 6.276, 0.294], [-3.106, 8.966, 0.294], [-3.106, 3.586, 0.294], [-1.553, 6.276, 0.294], [3.106, 3.586, 0.294], [0.0, 3.586, 0.294], [1.553, 0.897, 2.193], [-4.659, 6.276, 2.193], [-3.106, 8.966, 2.193], [-3.106, 3.586, 2.193], [-1.553, 6.276, 2.193], [3.106, 3.586, 2.193], [0.0, 3.586, 2.193], [-4.659, 8.069, 2.781], [-3.106, 5.38, 2.781], [-1.553, 8.069, 2.781], [-1.553, 2.69, 2.781], [0.0, 5.38, 2.781], [0.0, 0.0, 2.781], [1.553, 2.69, 2.781], [-4.658, 8.071, 4.663], [-3.106, 5.375, 4.664], [-1.556, 8.07, 4.662], [-1.552, 2.69, 4.667], [0.003, 5.373, 4.668], [0.001, 0.006, 4.668], [1.557, 2.693, 4.667], [1.556, 0.903, 5.282], [-4.66, 6.272, 5.276], [-3.108, 8.971, 5.28], [-3.105, 3.581, 5.298], [-1.551, 6.272, 5.275], [3.105, 3.592, 5.297], [-0.0, 3.579, 5.3], [-1.552, 6.274, 7.139], [-4.672, 6.274, 7.145], [-3.119, 8.978, 7.153], [1.565, 0.91, 7.155], [-3.107, 3.574, 7.174], [0.004, 3.565, 7.178], [3.114, 3.6, 7.176], [-1.57, 8.062, 7.765], [-3.105, 5.382, 7.769], [-4.665, 8.057, 7.774], [0.018, 0.024, 7.779], [-0.012, 5.359, 7.794], [1.577, 2.698, 7.825], [-1.558, 2.695, 7.852], [-3.071, 5.425, 9.609], [-1.68, 8.118, 9.62], [-0.03, 5.265, 9.642], [-7.692, 8.098, 9.644], [-4.664, 8.043, 9.644], [1.631, 2.707, 9.705], [-1.581, 2.707, 9.742], [-3.172, 9.02, 10.259], [-4.714, 6.24, 10.314], [-3.178, 3.596, 10.345], [-1.565, 6.286, 10.366], [0.047, 3.525, 10.402], [-6.15, 8.985, 10.401], [3.196, 3.588, 10.441], [0.001, 7.182, 11.533], [-4.422, 9.706, 11.99], [-0.084, 1.886, 12.021], [1.004, 4.481, 12.59], [-5.575, 7.158, 12.595], [-2.23, 5.781, 12.771], [-3.478, 7.934, 13.43], [1.694, 2.486, 13.446], [-1.078, 3.718, 13.472], [1.5, 1.081, 13.501], [-1.761, 2.527, 13.541], [-4.329, 5.171, 13.539], [-0.215, 6.458, 13.55], [-2.796, 9.137, 13.552], [2.244, 3.879, 15.058], [-1.561, 7.746, 15.051], [-4.019, 6.579, 15.067], [-2.988, 3.9, 15.075], [-0.509, 5.062, 15.086], [-6.772, 7.766, 15.1], [-4.581, 9.3, 15.117], [0.049, 2.348, 15.119], [-2.778, 9.163, 16.707], [-4.386, 5.149, 16.673], [1.845, 2.465, 16.686], [-1.213, 3.778, 16.696], [1.388, 1.117, 16.695], [-3.324, 7.866, 16.688], [-1.754, 2.476, 16.705], [-0.163, 6.503, 16.676], [3.941, 3.14, 17.449], [-5.385, 7.171, 17.464], [0.85, 4.479, 17.461], [-2.276, 5.827, 17.419], [-3.047, 8.51, 18.951], [0.051, 7.17, 18.929], [1.618, 1.79, 18.917], [-1.49, 3.146, 18.958], [-5.138, 7.828, 19.716], [-2.015, 6.474, 19.696], [-0.445, 1.104, 19.695], [1.064, 5.154, 19.715], [3.688, 2.477, 19.696], [-5.612, 6.493, 19.723], [0.623, 3.817, 19.713], [-2.542, 5.169, 19.694], [-4.72, 9.244, 21.289], [-1.402, 7.769, 21.328], [0.263, 2.417, 21.296], [-3.197, 3.873, 21.322], [-6.95, 7.771, 21.313], [-3.824, 6.541, 21.321], [2.463, 3.904, 21.303], [-0.752, 5.085, 21.321]]}, "structure_relaxed_in_r2scan": {"lattice_angstrom": [[4.659, 2.69, 0.0], [-7.765, 8.069, 0.0], [1.432, 1.268, 38.154]], "species": ["C", "C", "C", "C", "C", "C", "C", "C", "Sc", "Sc", "Sc", "Sc", "Sc", "Sc", "Sc", "Sc", "C", "C", "C", "C", "C", "C", "C", "Al", "Al", "Al", "Al", "Al", "Al", "Al", "N", "N", "N", "N", "N", "N", "N", "Al", "Al", "Al", "Al", "Al", "Al", "Al", "N", "N", "N", "N", "N", "N", "N", "Al", "Al", "Al", "Al", "Al", "Al", "Al", "N", "N", "N", "N", "N", "N", "N", "Al", "Al", "Al", "Al", "Al", "Al", "Al", "N", "N", "N", "N", "N", "N", "N", "Al", "Al", "Al", "Al", "Al", "Al", "Al", "N", "N", "N", "N", "N", "N", "N", "Al", "Al", "Al", "Al", "Al", "Al", "Al", "N", "N", "N", "N", "N", "N", "N", "Al", "Al", "Al", "Al", "Al", "Al", "Al", "N", "N", "N", "N", "N", "N", "N", "Al", "Al", "Al", "Al", "Al", "Al", "Al", "N", "N", "N", "N", "N", "N", "N", "Al", "Al", "Al", "Al", "Al", "Al", "Al", "N", "N", "N", "N", "N", "N", "N", "Sc", "Sc", "Sc", "Sc", "Sc", "Sc", "C", "C", "C", "C", "C", "C", "C", "C", "Ru", "Sc", "Ru", "Sc", "Ru", "Ru", "Sc", "Sc", "C", "C", "C", "C", "C", "C", "C", "C", "Sc", "Sc", "Sc", "Sc", "Sc", "Sc", "Sc", "Sc", "C", "C", "C", "C", "C", "C", "C", "C", "Ru", "Ru", "Ru", "Ru", "Sc", "Sc", "Sc", "Sc"], "cartesian_positions_angstrom": [[2.866, 2.541, -15.256], [-5.441, 9.308, -15.24], [-0.374, 3.91, -15.233], [-1.902, 9.176, -15.197], [0.699, 6.524, -15.199], [-0.756, 2.547, -15.245], [-2.469, 7.897, -15.175], [-3.504, 5.162, -15.17], [0.302, 0.53, -14.587], [-4.575, 7.216, -14.512], [1.786, 4.501, -14.486], [-1.435, 5.926, -14.381], [2.732, 2.081, -13.014], [-0.568, 3.198, -13.023], [-3.573, 4.373, -12.931], [-2.422, 8.402, -12.882], [-6.081, 7.952, -12.496], [-7.44, 8.051, -12.35], [-4.729, 7.95, -12.303], [2.386, 4.818, -12.293], [1.417, 3.782, -12.226], [-2.022, 5.672, -12.162], [-1.012, 6.77, -12.016], [-0.123, 5.476, -10.315], [-1.666, 2.639, -10.311], [-7.725, 8.087, -10.306], [1.494, 2.809, -10.292], [-4.615, 8.05, -10.275], [-2.991, 5.395, -10.224], [-1.412, 7.927, -10.185], [-3.011, 8.941, -9.758], [1.585, 0.954, -9.73], [-0.113, 3.627, -9.734], [-3.169, 3.573, -9.676], [-4.596, 6.265, -9.664], [3.12, 3.558, -9.668], [-1.562, 6.254, -9.423], [1.565, 0.92, -7.815], [-3.07, 8.965, -7.808], [-0.04, 3.601, -7.799], [-3.132, 3.576, -7.762], [3.108, 3.58, -7.78], [-4.637, 6.275, -7.754], [-1.556, 6.263, -7.615], [-4.64, 8.089, -7.208], [1.532, 2.703, -7.204], [-7.746, 8.07, -7.208], [-1.565, 2.683, -7.182], [-1.542, 8.092, -7.14], [-3.128, 5.357, -7.114], [0.009, 5.357, -7.12], [-4.655, 8.08, -5.292], [-3.117, 5.368, -5.239], [-1.553, 8.088, -5.254], [-1.555, 2.686, -5.28], [0.01, 5.366, -5.245], [0.005, 0.002, -5.295], [1.546, 2.692, -5.294], [1.554, 0.899, -4.693], [-4.658, 6.291, -4.67], [-3.111, 8.975, -4.679], [-3.102, 3.577, -4.66], [-1.552, 6.281, -4.679], [3.105, 3.58, -4.693], [-0.002, 3.574, -4.672], [1.553, 0.897, -2.781], [-4.659, 6.276, -2.781], [-3.106, 8.966, -2.781], [-3.106, 3.586, -2.781], [-1.553, 6.276, -2.781], [3.106, 3.586, -2.781], [0.0, 3.586, -2.781], [-4.659, 8.069, -2.193], [-3.106, 5.38, -2.193], [-1.553, 8.069, -2.193], [-1.553, 2.69, -2.193], [0.0, 5.38, -2.193], [0.0, 0.0, -2.193], [1.553, 2.69, -2.193], [-4.659, 8.069, -0.294], [-3.106, 5.38, -0.294], [-1.553, 8.069, -0.294], [-1.553, 2.69, -0.294], [0.0, 5.38, -0.294], [0.0, 0.0, -0.294], [1.553, 2.69, -0.294], [1.553, 0.897, 0.294], [-4.659, 6.276, 0.294], [-3.106, 8.966, 0.294], [-3.106, 3.586, 0.294], [-1.553, 6.276, 0.294], [3.106, 3.586, 0.294], [0.0, 3.586, 0.294], [1.553, 0.897, 2.193], [-4.659, 6.276, 2.193], [-3.106, 8.966, 2.193], [-3.106, 3.586, 2.193], [-1.553, 6.276, 2.193], [3.106, 3.586, 2.193], [0.0, 3.586, 2.193], [-4.659, 8.069, 2.781], [-3.106, 5.38, 2.781], [-1.553, 8.069, 2.781], [-1.553, 2.69, 2.781], [0.0, 5.38, 2.781], [0.0, 0.0, 2.781], [1.553, 2.69, 2.781], [-4.659, 8.071, 4.677], [-3.108, 5.374, 4.676], [-1.557, 8.071, 4.674], [-1.553, 2.69, 4.679], [0.003, 5.373, 4.68], [0.001, 0.005, 4.682], [1.556, 2.692, 4.678], [1.556, 0.903, 5.272], [-4.66, 6.272, 5.266], [-3.108, 8.971, 5.272], [-3.106, 3.581, 5.288], [-1.551, 6.272, 5.262], [3.105, 3.593, 5.282], [-0.0, 3.579, 5.288], [-1.55, 6.273, 7.146], [-4.673, 6.272, 7.155], [-3.121, 8.977, 7.172], [1.565, 0.91, 7.169], [-3.104, 3.574, 7.189], [0.006, 3.563, 7.19], [3.114, 3.601, 7.184], [-1.569, 8.059, 7.736], [-3.103, 5.384, 7.742], [-4.668, 8.052, 7.744], [0.014, 0.024, 7.743], [-0.012, 5.361, 7.763], [1.578, 2.699, 7.792], [-1.556, 2.695, 7.821], [-3.076, 5.426, 9.606], [-1.675, 8.112, 9.618], [-0.021, 5.266, 9.641], [-7.7, 8.097, 9.642], [-4.673, 8.043, 9.646], [1.633, 2.702, 9.712], [-1.57, 2.705, 9.746], [-3.176, 9.014, 10.182], [-4.716, 6.231, 10.265], [-3.175, 3.607, 10.279], [-1.557, 6.283, 10.317], [0.053, 3.533, 10.345], [-6.159, 8.979, 10.323], [3.201, 3.591, 10.376], [0.012, 7.174, 11.521], [-4.409, 9.69, 12.034], [-0.079, 1.894, 12.05], [1.037, 4.456, 12.675], [-5.548, 7.153, 12.688], [-2.212, 5.759, 12.797], [-3.46, 7.902, 13.458], [1.708, 2.476, 13.426], [-1.074, 3.752, 13.509], [1.498, 1.064, 13.474], [-1.724, 2.517, 13.54], [-4.284, 5.129, 13.545], [-0.229, 6.47, 13.557], [-2.802, 9.134, 13.542], [2.398, 3.818, 15.083], [-1.539, 7.77, 15.057], [-3.931, 6.531, 15.092], [-2.989, 3.845, 15.08], [-0.578, 5.085, 15.124], [-6.912, 7.81, 15.11], [-4.612, 9.212, 15.104], [0.098, 2.412, 15.109], [-2.809, 9.15, 16.717], [-4.35, 5.13, 16.698], [1.887, 2.44, 16.712], [-1.2, 3.772, 16.716], [1.38, 1.123, 16.72], [-3.319, 7.841, 16.697], [-1.702, 2.462, 16.726], [-0.184, 6.496, 16.703], [3.966, 3.125, 17.468], [-5.394, 7.146, 17.46], [0.881, 4.473, 17.477], [-2.272, 5.804, 17.459], [-3.05, 8.484, 18.953], [0.04, 7.145, 18.961], [1.654, 1.784, 18.956], [-1.464, 3.135, 18.978], [-5.127, 7.801, 19.717], [-2.044, 6.465, 19.728], [-0.416, 1.093, 19.724], [1.099, 5.144, 19.736], [3.738, 2.456, 19.716], [-5.635, 6.484, 19.726], [0.629, 3.809, 19.734], [-2.543, 5.146, 19.731], [-4.552, 9.157, 21.319], [-1.595, 7.83, 21.358], [0.269, 2.41, 21.315], [-3.162, 3.84, 21.347], [-6.896, 7.815, 21.321], [-3.862, 6.435, 21.343], [2.48, 3.899, 21.313], [-0.749, 5.079, 21.344]]}}, {"contact_face": "(001)", "contact_strains_percent": [4.5, -3.3], "area_angstrom2": 75.2, "formula": "C50Al81N81Ru10Sc40", "electron_barrier_eV": 2.02, "hole_barrier_eV": 3.59, "interface_energy_J_per_m2": 1.93, "rough_electron_barrier_at_the_opposite_face_eV": 2.49, "k_mesh": [4, 4, 1], "largest_force_eV_per_angstrom": 0.105, "relaxation_settled": true, "thickest_mixed_layer_angstrom": 0.0, "contact_atoms": 100, "contact_atoms_over_3.6_angstrom_from_the_semiconductors": 76, "structure_from_the_learned_potential": {"lattice_angstrom": [[6.212, 5.38, 0.0], [-4.659, 8.069, 0.0], [-1.15, -2.923, 38.665]], "species": ["C", "C", "C", "C", "C", "C", "C", "C", "C", "C", "Sc", "Sc", "Sc", "Sc", "Sc", "Sc", "Sc", "Sc", "Sc", "Sc", "C", "C", "C", "C", "C", "C", "C", "C", "C", "C", "Al", "Al", "Al", "Al", "Al", "Al", "Al", "Al", "Al", "N", "N", "N", "N", "N", "N", "N", "N", "N", "Al", "Al", "Al", "Al", "Al", "Al", "Al", "Al", "Al", "N", "N", "N", "N", "N", "N", "N", "N", "N", "Al", "Al", "Al", "Al", "Al", "Al", "Al", "Al", "Al", "N", "N", "N", "N", "N", "N", "N", "N", "N", "Al", "Al", "Al", "Al", "Al", "Al", "Al", "Al", "Al", "N", "N", "N", "N", "N", "N", "N", "N", "N", "Al", "Al", "Al", "Al", "Al", "Al", "Al", "Al", "Al", "N", "N", "N", "N", "N", "N", "N", "N", "N", "Al", "Al", "Al", "Al", "Al", "Al", "Al", "Al", "Al", "N", "N", "N", "N", "N", "N", "N", "N", "N", "Al", "Al", "Al", "Al", "Al", "Al", "Al", "Al", "Al", "N", "N", "N", "N", "N", "N", "N", "N", "N", "Al", "Al", "Al", "Al", "Al", "Al", "Al", "Al", "Al", "N", "N", "N", "N", "N", "N", "N", "N", "N", "Al", "Al", "Al", "Al", "Al", "Al", "Al", "Al", "Al", "N", "N", "N", "N", "N", "N", "N", "N", "N", "Sc", "Sc", "Sc", "Sc", "Sc", "Sc", "Sc", "Sc", "Sc", "Sc", "C", "C", "C", "C", "C", "C", "C", "C", "C", "C", "Ru", "Ru", "Ru", "Ru", "Ru", "Sc", "Sc", "Sc", "Sc", "Sc", "C", "C", "C", "C", "C", "C", "C", "C", "C", "C", "Sc", "Sc", "Sc", "Sc", "Sc", "Sc", "Sc", "Sc", "Sc", "Sc", "C", "C", "C", "C", "C", "C", "C", "C", "C", "C", "Ru", "Ru", "Ru", "Ru", "Ru", "Sc", "Sc", "Sc", "Sc", "Sc"], "cartesian_positions_angstrom": [[-3.33, 6.922, -15.189], [4.076, 3.71, -15.186], [-3.499, 8.32, -15.176], [3.951, 5.116, -15.181], [-0.072, 8.874, -15.174], [3.485, 8.001, -15.17], [3.351, 9.393, -15.177], [0.06, 7.468, -15.147], [0.72, 3.151, -15.135], [0.532, 4.545, -15.123], [1.377, 10.602, -14.556], [-1.4, 5.716, -14.443], [-0.778, 1.44, -14.46], [1.99, 6.297, -14.436], [-2.015, 10.009, -14.417], [4.017, 4.46, -12.96], [-3.462, 7.558, -12.947], [0.105, 8.278, -12.918], [0.611, 3.792, -12.863], [3.404, 8.734, -12.859], [1.62, 9.938, -12.356], [0.656, 10.842, -12.331], [-2.226, 5.77, -12.266], [1.734, 6.952, -12.255], [5.749, 6.148, -12.241], [-1.866, 9.101, -12.228], [5.04, 7.304, -12.247], [2.056, 2.164, -12.214], [2.429, 5.78, -12.224], [-1.056, 5.102, -12.216], [-3.058, 5.45, -10.327], [1.568, 7.981, -10.307], [0.079, 10.778, -10.309], [-1.508, 2.603, -10.262], [-0.08, 5.38, -10.221], [-1.604, 8.134, -10.227], [1.612, 2.63, -10.225], [6.138, 5.441, -10.196], [3.008, 5.4, -10.201], [3.145, 8.965, -9.814], [0.031, 8.967, -9.761], [0.035, 3.556, -9.72], [3.151, 3.579, -9.717], [1.594, 11.696, -9.698], [-1.555, 6.344, -9.618], [-3.153, 8.959, -9.595], [4.579, 6.251, -9.586], [1.473, 6.247, -9.578], [3.117, 8.97, -7.803], [0.014, 8.967, -7.782], [1.567, 11.666, -7.765], [3.12, 3.585, -7.756], [0.008, 3.582, -7.751], [-1.555, 6.295, -7.727], [-3.117, 8.962, -7.702], [1.529, 6.267, -7.703], [4.633, 6.265, -7.701], [0.014, 10.757, -7.207], [3.105, 10.751, -7.196], [1.567, 8.083, -7.198], [-1.555, 2.697, -7.194], [1.562, 2.698, -7.182], [-1.537, 8.089, -7.168], [-0.021, 5.363, -7.158], [6.2, 5.374, -7.152], [3.087, 5.361, -7.152], [-3.108, 5.375, -5.275], [-1.544, 8.075, -5.26], [0.005, 10.757, -5.278], [-1.555, 2.696, -5.27], [-0.008, 5.374, -5.256], [1.559, 8.077, -5.274], [-0.002, -0.005, -5.252], [1.557, 2.694, -5.263], [3.101, 5.373, -5.252], [1.553, 11.65, -4.688], [-3.105, 8.967, -4.69], [3.111, 3.58, -4.686], [3.108, 8.967, -4.688], [-1.559, 6.278, -4.69], [0.007, 8.968, -4.689], [4.654, 6.279, -4.69], [0.0, 3.582, -4.685], [1.547, 6.28, -4.692], [1.553, 11.656, -2.781], [-3.106, 8.966, -2.781], [3.106, 3.586, -2.781], [3.106, 8.966, -2.781], [-1.553, 6.276, -2.781], [0.0, 8.966, -2.781], [4.659, 6.276, -2.781], [0.0, 3.586, -2.781], [1.553, 6.276, -2.781], [-3.106, 5.38, -2.193], [-1.553, 8.069, -2.193], [0.0, 10.759, -2.193], [-1.553, 2.69, -2.193], [0.0, 5.38, -2.193], [1.553, 8.069, -2.193], [0.0, 0.0, -2.193], [1.553, 2.69, -2.193], [3.106, 5.38, -2.193], [-3.106, 5.38, -0.294], [-1.553, 8.069, -0.294], [0.0, 10.759, -0.294], [-1.553, 2.69, -0.294], [0.0, 5.38, -0.294], [1.553, 8.069, -0.294], [0.0, 0.0, -0.294], [1.553, 2.69, -0.294], [3.106, 5.38, -0.294], [1.553, 11.656, 0.294], [-3.106, 8.966, 0.294], [3.106, 3.586, 0.294], [3.106, 8.966, 0.294], [-1.553, 6.276, 0.294], [0.0, 8.966, 0.294], [4.659, 6.276, 0.294], [0.0, 3.586, 0.294], [1.553, 6.276, 0.294], [1.553, 11.656, 2.193], [-3.106, 8.966, 2.193], [3.106, 3.586, 2.193], [3.106, 8.966, 2.193], [-1.553, 6.276, 2.193], [0.0, 8.966, 2.193], [4.659, 6.276, 2.193], [0.0, 3.586, 2.193], [1.553, 6.276, 2.193], [-3.106, 5.38, 2.781], [-1.553, 8.069, 2.781], [0.0, 10.759, 2.781], [-1.553, 2.69, 2.781], [0.0, 5.38, 2.781], [1.553, 8.069, 2.781], [0.0, 0.0, 2.781], [1.553, 2.69, 2.781], [3.106, 5.38, 2.781], [-3.105, 5.383, 4.665], [-1.554, 8.067, 4.664], [0.003, 10.763, 4.665], [-1.549, 2.691, 4.668], [0.0, 5.38, 4.662], [1.557, 8.072, 4.671], [-0.005, -0.004, 4.663], [1.558, 2.689, 4.669], [3.104, 5.378, 4.662], [1.554, 11.656, 5.303], [-3.114, 8.958, 5.277], [3.112, 3.59, 5.292], [3.113, 8.974, 5.284], [-1.553, 6.273, 5.29], [-0.004, 8.971, 5.276], [4.654, 6.271, 5.286], [0.006, 3.591, 5.283], [1.552, 6.271, 5.285], [-3.12, 8.945, 7.144], [-0.003, 8.973, 7.145], [0.017, 3.596, 7.156], [3.124, 8.98, 7.158], [4.642, 6.267, 7.159], [1.542, 6.273, 7.16], [3.119, 3.594, 7.17], [-1.556, 6.273, 7.166], [1.553, 11.658, 7.186], [1.561, 8.077, 7.721], [1.572, 2.667, 7.748], [-1.528, 2.68, 7.753], [-1.557, 8.067, 7.767], [0.006, 10.76, 7.82], [6.187, 5.382, 7.823], [-3.106, 5.396, 7.835], [-0.012, 5.387, 7.822], [3.088, 5.383, 7.831], [1.594, 8.107, 9.561], [1.6, 2.591, 9.586], [-1.455, 2.692, 9.603], [-1.543, 8.096, 9.621], [0.011, 10.688, 9.694], [6.139, 5.431, 9.699], [3.118, 10.72, 9.723], [-0.02, 5.385, 9.716], [3.018, 5.418, 9.718], [3.17, 8.929, 10.208], [0.084, 3.565, 10.252], [0.031, 8.91, 10.271], [-3.112, 8.901, 10.334], [3.079, 3.565, 10.378], [1.502, 6.368, 10.372], [4.588, 6.296, 10.442], [1.528, 11.678, 10.479], [-1.566, 6.327, 10.469], [-3.113, 7.224, 11.86], [0.21, 7.437, 11.904], [3.405, 7.754, 11.96], [4.429, 4.22, 11.988], [1.25, 3.604, 12.046], [-1.21, 5.167, 13.426], [1.63, 10.044, 13.395], [-0.499, 1.057, 13.51], [-1.739, 9.561, 13.544], [2.215, 5.794, 13.734], [-3.086, 6.406, 14.005], [-0.243, 11.297, 14.046], [3.538, 8.868, 14.044], [-3.276, 7.849, 14.032], [0.18, 8.343, 14.054], [0.215, 6.91, 14.13], [1.036, 2.679, 14.125], [4.256, 4.663, 14.161], [0.726, 4.087, 14.162], [3.774, 7.461, 14.173], [4.137, 6.063, 15.777], [3.366, 10.357, 15.672], [1.061, 1.194, 15.715], [0.388, 5.5, 15.757], [0.042, 9.826, 15.674], [-0.865, 3.116, 15.749], [-1.51, 7.434, 15.688], [2.584, 3.622, 15.736], [1.968, 7.919, 15.738], [1.379, 12.21, 15.664], [3.77, 7.501, 17.324], [-3.066, 6.42, 17.286], [0.965, 2.654, 17.308], [0.313, 6.966, 17.305], [-0.263, 11.251, 17.29], [4.215, 4.584, 17.312], [3.551, 8.907, 17.307], [-3.283, 7.824, 17.294], [0.761, 4.06, 17.321], [0.154, 8.373, 17.293], [5.688, 6.313, 18.099], [-1.177, 5.246, 18.087], [-1.773, 9.545, 18.044], [2.256, 5.776, 18.047], [1.648, 10.086, 18.068], [3.663, 8.199, 19.542], [-3.18, 7.127, 19.532], [0.858, 3.36, 19.551], [0.241, 7.669, 19.558], [4.282, 3.889, 19.551], [-0.638, 1.637, 20.313], [-1.264, 5.947, 20.302], [-1.872, 10.248, 20.29], [2.173, 6.478, 20.293], [1.547, 10.783, 20.3], [-1.055, 4.54, 20.31], [-1.693, 8.844, 20.292], [2.357, 5.075, 20.294], [1.742, 9.377, 20.299], [5.787, 5.61, 20.312], [-0.876, 3.086, 21.913], [-1.576, 7.39, 21.884], [2.549, 3.628, 21.891], [2.061, 7.942, 21.886], [1.402, 12.244, 21.904], [0.54, 5.537, 21.875], [-0.066, 9.808, 21.872], [3.994, 6.014, 21.886], [3.358, 10.349, 21.888], [1.151, 1.233, 21.901]]}, "structure_relaxed_in_r2scan": {"lattice_angstrom": [[6.212, 5.38, 0.0], [-4.659, 8.069, 0.0], [-1.067, -2.88, 38.725]], "species": ["C", "C", "C", "C", "C", "C", "C", "C", "C", "C", "Sc", "Sc", "Sc", "Sc", "Sc", "Sc", "Sc", "Sc", "Sc", "Sc", "C", "C", "C", "C", "C", "C", "C", "C", "C", "C", "Al", "Al", "Al", "Al", "Al", "Al", "Al", "Al", "Al", "N", "N", "N", "N", "N", "N", "N", "N", "N", "Al", "Al", "Al", "Al", "Al", "Al", "Al", "Al", "Al", "N", "N", "N", "N", "N", "N", "N", "N", "N", "Al", "Al", "Al", "Al", "Al", "Al", "Al", "Al", "Al", "N", "N", "N", "N", "N", "N", "N", "N", "N", "Al", "Al", "Al", "Al", "Al", "Al", "Al", "Al", "Al", "N", "N", "N", "N", "N", "N", "N", "N", "N", "Al", "Al", "Al", "Al", "Al", "Al", "Al", "Al", "Al", "N", "N", "N", "N", "N", "N", "N", "N", "N", "Al", "Al", "Al", "Al", "Al", "Al", "Al", "Al", "Al", "N", "N", "N", "N", "N", "N", "N", "N", "N", "Al", "Al", "Al", "Al", "Al", "Al", "Al", "Al", "Al", "N", "N", "N", "N", "N", "N", "N", "N", "N", "Al", "Al", "Al", "Al", "Al", "Al", "Al", "Al", "Al", "N", "N", "N", "N", "N", "N", "N", "N", "N", "Al", "Al", "Al", "Al", "Al", "Al", "Al", "Al", "Al", "N", "N", "N", "N", "N", "N", "N", "N", "N", "Sc", "Sc", "Sc", "Sc", "Sc", "Sc", "Sc", "Sc", "Sc", "Sc", "C", "C", "C", "C", "C", "C", "C", "C", "C", "C", "Ru", "Ru", "Ru", "Ru", "Ru", "Sc", "Sc", "Sc", "Sc", "Sc", "C", "C", "C", "C", "C", "C", "C", "C", "C", "C", "Sc", "Sc", "Sc", "Sc", "Sc", "Sc", "Sc", "Sc", "Sc", "Sc", "C", "C", "C", "C", "C", "C", "C", "C", "C", "C", "Ru", "Ru", "Ru", "Ru", "Ru", "Sc", "Sc", "Sc", "Sc", "Sc"], "cartesian_positions_angstrom": [[-3.398, 6.901, -15.234], [4.008, 3.682, -15.225], [-3.535, 8.3, -15.224], [3.911, 5.087, -15.228], [-0.115, 8.857, -15.215], [3.416, 7.963, -15.212], [3.31, 9.363, -15.213], [0.004, 7.45, -15.181], [0.643, 3.114, -15.187], [0.488, 4.516, -15.178], [1.334, 10.568, -14.553], [-1.458, 5.679, -14.473], [-0.838, 1.397, -14.49], [1.933, 6.267, -14.447], [-2.075, 9.981, -14.435], [3.995, 4.449, -12.997], [-3.494, 7.539, -12.994], [0.065, 8.267, -12.98], [0.554, 3.715, -12.94], [3.367, 8.695, -12.935], [1.632, 9.965, -12.333], [0.672, 10.895, -12.347], [-2.195, 5.831, -12.273], [1.676, 6.956, -12.264], [5.723, 6.138, -12.258], [-1.894, 9.077, -12.251], [5.032, 7.317, -12.257], [2.072, 2.189, -12.221], [2.412, 5.805, -12.225], [-1.05, 5.122, -12.228], [-3.074, 5.44, -10.366], [1.56, 7.999, -10.318], [0.084, 10.795, -10.327], [-1.5, 2.606, -10.266], [-0.094, 5.374, -10.24], [-1.621, 8.139, -10.263], [1.617, 2.642, -10.236], [6.138, 5.436, -10.217], [3.005, 5.403, -10.21], [3.148, 8.958, -9.788], [0.018, 8.978, -9.749], [0.036, 3.559, -9.694], [3.152, 3.584, -9.692], [1.598, 11.694, -9.678], [-1.562, 6.344, -9.616], [-3.162, 8.967, -9.588], [4.577, 6.249, -9.58], [1.465, 6.249, -9.576], [3.121, 8.968, -7.824], [0.01, 8.967, -7.807], [1.572, 11.665, -7.779], [3.124, 3.584, -7.77], [0.012, 3.583, -7.765], [-1.556, 6.295, -7.747], [-3.117, 8.963, -7.718], [1.526, 6.268, -7.718], [4.636, 6.264, -7.712], [0.018, 10.756, -7.195], [3.108, 10.75, -7.185], [1.566, 8.084, -7.195], [-1.551, 2.695, -7.182], [1.564, 2.697, -7.167], [-1.539, 8.088, -7.161], [-0.022, 5.367, -7.15], [6.203, 5.375, -7.142], [3.087, 5.366, -7.145], [-3.107, 5.374, -5.281], [-1.544, 8.077, -5.266], [0.005, 10.756, -5.284], [-1.554, 2.696, -5.276], [-0.009, 5.375, -5.261], [1.558, 8.078, -5.285], [-0.003, -0.004, -5.255], [1.557, 2.694, -5.268], [3.099, 5.374, -5.257], [1.555, 11.65, -4.68], [-3.104, 8.967, -4.68], [3.112, 3.581, -4.677], [3.107, 8.966, -4.68], [-1.559, 6.28, -4.681], [0.008, 8.969, -4.68], [4.654, 6.28, -4.68], [0.001, 3.583, -4.676], [1.547, 6.282, -4.683], [1.553, 11.656, -2.781], [-3.106, 8.966, -2.781], [3.106, 3.586, -2.781], [3.106, 8.966, -2.781], [-1.553, 6.276, -2.781], [0.0, 8.966, -2.781], [4.659, 6.276, -2.781], [0.0, 3.586, -2.781], [1.553, 6.276, -2.781], [-3.106, 5.38, -2.193], [-1.553, 8.069, -2.193], [0.0, 10.759, -2.193], [-1.553, 2.69, -2.193], [0.0, 5.38, -2.193], [1.553, 8.069, -2.193], [0.0, 0.0, -2.193], [1.553, 2.69, -2.193], [3.106, 5.38, -2.193], [-3.106, 5.38, -0.294], [-1.553, 8.069, -0.294], [0.0, 10.759, -0.294], [-1.553, 2.69, -0.294], [0.0, 5.38, -0.294], [1.553, 8.069, -0.294], [0.0, 0.0, -0.294], [1.553, 2.69, -0.294], [3.106, 5.38, -0.294], [1.553, 11.656, 0.294], [-3.106, 8.966, 0.294], [3.106, 3.586, 0.294], [3.106, 8.966, 0.294], [-1.553, 6.276, 0.294], [0.0, 8.966, 0.294], [4.659, 6.276, 0.294], [0.0, 3.586, 0.294], [1.553, 6.276, 0.294], [1.553, 11.656, 2.193], [-3.106, 8.966, 2.193], [3.106, 3.586, 2.193], [3.106, 8.966, 2.193], [-1.553, 6.276, 2.193], [0.0, 8.966, 2.193], [4.659, 6.276, 2.193], [0.0, 3.586, 2.193], [1.553, 6.276, 2.193], [-3.106, 5.38, 2.781], [-1.553, 8.069, 2.781], [0.0, 10.759, 2.781], [-1.553, 2.69, 2.781], [0.0, 5.38, 2.781], [1.553, 8.069, 2.781], [0.0, 0.0, 2.781], [1.553, 2.69, 2.781], [3.106, 5.38, 2.781], [-3.107, 5.382, 4.678], [-1.556, 8.068, 4.676], [0.003, 10.761, 4.68], [-1.551, 2.69, 4.684], [-0.002, 5.38, 4.678], [1.555, 8.073, 4.687], [-0.007, -0.004, 4.675], [1.555, 2.688, 4.685], [3.102, 5.38, 4.675], [1.554, 11.658, 5.286], [-3.115, 8.955, 5.266], [3.113, 3.59, 5.272], [3.111, 8.974, 5.275], [-1.556, 6.277, 5.271], [-0.007, 8.969, 5.269], [4.653, 6.27, 5.274], [0.004, 3.59, 5.269], [1.551, 6.274, 5.272], [-3.122, 8.944, 7.157], [-0.006, 8.972, 7.164], [0.013, 3.595, 7.17], [3.121, 8.982, 7.178], [4.639, 6.266, 7.17], [1.541, 6.275, 7.172], [3.12, 3.592, 7.173], [-1.559, 6.276, 7.17], [1.554, 11.657, 7.194], [1.558, 8.079, 7.709], [1.573, 2.668, 7.704], [-1.534, 2.678, 7.727], [-1.561, 8.067, 7.754], [0.006, 10.76, 7.78], [6.186, 5.382, 7.799], [-3.106, 5.398, 7.798], [-0.017, 5.391, 7.77], [3.086, 5.379, 7.795], [1.595, 8.101, 9.58], [1.6, 2.615, 9.565], [-1.455, 2.69, 9.604], [-1.553, 8.091, 9.644], [0.008, 10.706, 9.681], [6.136, 5.421, 9.711], [3.11, 10.748, 9.725], [-0.029, 5.392, 9.695], [3.015, 5.411, 9.718], [3.174, 8.948, 10.168], [0.092, 3.576, 10.156], [0.027, 8.93, 10.23], [-3.123, 8.933, 10.294], [3.084, 3.558, 10.298], [1.486, 6.349, 10.282], [4.578, 6.294, 10.378], [1.528, 11.664, 10.383], [-1.57, 6.313, 10.39], [-3.144, 7.309, 11.922], [0.202, 7.556, 11.931], [3.45, 7.903, 11.977], [4.426, 4.211, 11.999], [1.214, 3.576, 12.031], [-1.193, 5.238, 13.482], [1.667, 10.047, 13.482], [-0.48, 1.07, 13.497], [-1.706, 9.601, 13.572], [2.249, 5.832, 13.712], [-3.053, 6.451, 14.077], [-0.198, 11.325, 14.109], [3.578, 8.882, 14.111], [-3.251, 7.87, 14.107], [0.155, 8.354, 14.124], [0.282, 6.94, 14.188], [1.038, 2.704, 14.164], [4.275, 4.671, 14.197], [0.762, 4.103, 14.193], [3.802, 7.484, 14.214], [4.175, 6.083, 15.789], [3.374, 10.365, 15.714], [1.088, 1.21, 15.739], [0.424, 5.506, 15.775], [0.071, 9.838, 15.723], [-0.828, 3.134, 15.771], [-1.47, 7.463, 15.741], [2.619, 3.654, 15.762], [1.99, 7.894, 15.788], [1.396, 12.22, 15.72], [3.804, 7.508, 17.343], [-3.04, 6.435, 17.318], [0.995, 2.672, 17.329], [0.36, 6.972, 17.338], [-0.219, 11.268, 17.318], [4.232, 4.609, 17.334], [3.587, 8.921, 17.334], [-3.255, 7.846, 17.317], [0.776, 4.084, 17.332], [0.165, 8.39, 17.324], [5.724, 6.331, 18.109], [-1.144, 5.266, 18.101], [-1.745, 9.572, 18.071], [2.295, 5.784, 18.078], [1.678, 10.086, 18.093], [3.697, 8.206, 19.568], [-3.144, 7.146, 19.556], [0.887, 3.385, 19.569], [0.272, 7.683, 19.572], [4.317, 3.897, 19.569], [-0.605, 1.657, 20.343], [-1.226, 5.965, 20.337], [-1.84, 10.266, 20.324], [2.216, 6.501, 20.324], [1.586, 10.803, 20.332], [-1.03, 4.554, 20.339], [-1.667, 8.857, 20.325], [2.376, 5.089, 20.328], [1.777, 9.392, 20.336], [5.82, 5.626, 20.336], [-0.862, 3.096, 21.945], [-1.545, 7.404, 21.921], [2.561, 3.638, 21.918], [2.095, 7.956, 21.922], [1.448, 12.26, 21.923], [0.576, 5.559, 21.91], [-0.035, 9.819, 21.901], [4.021, 6.002, 21.915], [3.395, 10.363, 21.915], [1.181, 1.258, 21.924]]}}], "notes_on_the_results": {"notes": ["the search could add or remove atoms at the chemical potentials given, as if from a reservoir, and the interface energy includes what that gained; had the two crystals been their only source, with pure elements left over, the same cells would give 2.55 J/m², or less if those elements reacted in turn"]}, "run_times": ["structure search with the learned potential PET-MAD, 2 runs (203 to 262 atoms): 1,019 to 1,071 s each on 16 vCPUs (AMD EPYC).", "r²SCAN relaxation in our DFT code, 2 runs (203 to 262 atoms): 492 to 812 s each on 16 vCPUs (AMD EPYC).", "r²SCAN single point in our DFT code (203 atoms): 1,168 s on 16 vCPUs (AMD EPYC).", "r²SCAN single point in our DFT code (262 atoms): 674 s on 16 vCPUs (AMD EPYC)."]}